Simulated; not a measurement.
{"material": "Rh₃Se₈ on AlN(0001)", "family": "contacts to nitride semiconductors", "design": {"semiconductor": "AlN", "face": "(0001)", "contact": "Rh3Se8"}, "name": "Rh₃Se₈ on AlN(0001)", "semiconductor": "AlN", "semiconductor_face": "(0001)", "contact": "Rh3Se8", "contact_structure": "relaxed from COD 9008145", "contact_space_group": "R-3", "spin": "none, so any magnetic order is left out", "terminating_element": null, "segregated_element": null, "method": "Periodic cells of alternating semiconductor and contact, each with two interfaces and its own orientation of the contact, which takes the strain. The learned potential PET-MAD chose each cell's endings and arrangement. Our DFT code then relaxed all but the semiconductor's middle in r²SCAN (PAW, 480 eV). A barrier joins r²SCAN's Fermi level to the bulk's HSE06 band edges through the electrostatic potential in that middle, with spin–orbit coupling in the valence edge. It is the named face's, and the interface energy is the mean of that face's and the opposite one's. The interface energy is against the bulk semiconductor and the strained contact, whose strain energy is the learned potential's, at the chemical potentials given, which are in the middle of any range that is left free, and against the pure element for any added atoms. That with no reservoir has each cell at the potentials that favour it least, of those that the two crystals allow. A relaxation has settled once its forces are under 0.12 eV/Å and the next step promises under 0.03 eV, or once they are under 0.35 eV/Å and two steps have gained under 0.03 eV.", "check_against_measurements": {"summary": "This method failed its comparison with measurements on such contacts. Against published electron barriers of 13 contacts on GaN and AlN, it was 1.16 eV off (root mean square), though studies of n-type and p-type layers differ by more than that among themselves. Within one study, the difference between two contacts was 1.00 eV off, which is worse than the 0.42 eV of predicting none. AlGaN₂, BN, most compounds and interface energies are unchecked. That comparison came before the search was made to favour stoichiometric faces, and a rerun of most of its cases was still worse than predicting none. The calculated gaps of GaN and AlN are 3.15 and 5.61 eV, against a measured 3.43 (Liu et al., MRS Proceedings) and 6.02 (Physical Review B 82, 075208, 2010). So these values are this method's, and aren't known to be a real contact's.", "properties": {}}, "notes": ["on this polar face the barrier is rough, as the potential's slope in the semiconductor's middle is followed in a straight line to the face", "every interface is clean and at 0 K; the search lets the outer 3 to 4 Å of each crystal mix, which for a reactive metal can take up most or all of the contact, as that may be only 11 Å thick", "the search is short and can miss the lowest arrangement, and the barriers have no image lowering or band bending", "the k-mesh is shifted to leave out the zone's centre, so states at a band's very edge aren't sampled; a negative barrier means that the Fermi level lies in the band, and its size is rough", "VASP supplied the band edges' small steps from the k-mesh to the true extrema, and the spin–orbit shift", "in choosing the cells, any more or less N than a stoichiometric face has was priced at whichever end of the semiconductor's range of chemical potentials favours it least", "the search could add or remove outer atoms, so the element that meets the contact needn't be the one that usually ends this face"], "electron_barrier_eV": 1.73, "hole_barrier_eV": 3.88, "hse06_band_gap_eV": 5.61, "interface_energy_J_per_m2": 2.07, "interface_energy_with_no_reservoir_J_per_m2": 2.2, "values_are": "means over the cells", "cells_without_a_result": 0, "barrier_standard_error_eV": 0.2, "barrier_standard_error_is": "from these cells' scatter", "chemical_potentials_against_the_elements_eV": {"Al": -1.63, "N": -1.63, "Rh": -0.84, "Se": -0.31}, "cells": [{"contact_face": "(0001)", "contact_strains_percent": [-4.1, -4.1], "area_angstrom2": 58.5, "formula": "Al63N63Rh13Se29", "electron_barrier_eV": 1.91, "hole_barrier_eV": 3.7, "interface_energy_J_per_m2": 2.11, "rough_electron_barrier_at_the_opposite_face_eV": 3.8, "k_mesh": [4, 4, 1], "largest_force_eV_per_angstrom": 0.016, "relaxation_settled": true, "thickest_mixed_layer_angstrom": 0.0, "contact_atoms": 42, "contact_atoms_over_3.6_angstrom_from_the_semiconductors": 26, "structure_from_the_learned_potential": {"lattice_angstrom": [[-1.553, -8.069, 0.0], [6.212, -5.38, 0.0], [1.563, -2.692, 36.506]], "species": ["Se", "Se", "Se", "Se", "Se", "Se", "Se", "Rh", "Rh", "Rh", "Rh", "Se", "N", "N", "N", "N", "N", "N", "N", "Al", "Al", "Al", "Al", "Al", "Al", "Al", "N", "N", "N", "N", "N", "N", "N", "Al", "Al", "Al", "Al", "Al", "Al", "Al", "N", "N", "N", "N", "N", "N", "N", "Al", "Al", "Al", "Al", "Al", "Al", "Al", "N", "N", "N", "N", "N", "N", "N", "Al", "Al", "Al", "Al", "Al", "Al", "Al", "N", "N", "N", "N", "N", "N", "N", "Al", "Al", "Al", "Al", "Al", "Al", "Al", "N", "N", "N", "N", "N", "N", "N", "Al", "Al", "Al", "Al", "Al", "Al", "Al", "N", "N", "N", "N", "N", "N", "N", "Al", "Al", "Al", "Al", "Al", "Al", "Al", "N", "N", "N", "N", "N", "N", "N", "Al", "Al", "Al", "Al", "Al", "Al", "Al", "N", "N", "N", "N", "N", "N", "N", "Al", "Al", "Al", "Al", "Al", "Al", "Al", "Se", "Se", "Se", "Se", "Rh", "Rh", "Rh", "Se", "Se", "Se", "Se", "Se", "Se", "Se", "Se", "Rh", "Rh", "Rh", "Se", "Se", "Se", "Se", "Se", "Se", "Se", "Se", "Rh", "Rh", "Rh", "Se"], "cartesian_positions_angstrom": [[1.174, -5.985, -14.35], [3.54, -3.424, -14.355], [4.575, -6.752, -14.352], [3.189, -8.537, -13.391], [4.227, -11.802, -13.392], [0.324, -3.892, -13.392], [-0.005, -8.976, -12.737], [1.5, -7.213, -12.267], [5.48, -5.86, -12.27], [2.322, -3.092, -12.268], [4.652, -9.87, -11.93], [3.1, -5.388, -11.831], [3.141, -10.71, -10.308], [4.686, -8.13, -10.308], [-0.064, -5.38, -10.305], [1.608, -2.723, -10.235], [1.548, -8.01, -10.233], [6.157, -5.418, -10.235], [3.106, -5.384, -9.988], [-0.002, -8.97, -9.719], [3.094, -8.934, -9.71], [0.034, -3.598, -9.711], [4.633, -11.687, -9.71], [1.445, -6.269, -9.605], [3.168, -3.502, -9.606], [4.703, -6.379, -9.606], [0.0, -8.968, -7.796], [3.102, -8.958, -7.78], [0.01, -3.589, -7.781], [4.652, -11.666, -7.78], [4.658, -6.306, -7.731], [1.529, -6.264, -7.73], [3.13, -3.574, -7.732], [1.554, -2.685, -7.182], [0.005, -0.006, -7.182], [1.547, -8.073, -7.181], [-0.022, -5.373, -7.168], [4.663, -8.093, -7.168], [3.123, -10.746, -7.168], [3.106, -5.381, -7.163], [3.111, -10.756, -5.269], [1.552, -8.074, -5.277], [-0.006, -5.378, -5.269], [4.66, -8.077, -5.269], [3.106, -5.381, -5.268], [1.551, -2.689, -5.277], [0.003, -0.001, -5.277], [3.106, -3.585, -4.686], [-0.0, -8.967, -4.683], [4.658, -11.658, -4.68], [3.105, -8.966, -4.679], [1.55, -6.278, -4.687], [0.001, -3.588, -4.679], [4.661, -6.279, -4.686], [3.106, -3.586, -2.781], [0.0, -8.966, -2.781], [4.659, -11.656, -2.781], [3.106, -8.966, -2.781], [1.553, -6.276, -2.781], [0.0, -3.586, -2.781], [4.659, -6.276, -2.781], [3.106, -10.759, -2.193], [1.553, -8.069, -2.193], [0.0, -5.38, -2.193], [4.659, -8.069, -2.193], [3.106, -5.38, -2.193], [1.553, -2.69, -2.193], [0.0, 0.0, -2.193], [3.106, -10.759, -0.294], [1.553, -8.069, -0.294], [0.0, -5.38, -0.294], [4.659, -8.069, -0.294], [3.106, -5.38, -0.294], [1.553, -2.69, -0.294], [0.0, 0.0, -0.294], [3.106, -3.586, 0.294], [0.0, -8.966, 0.294], [4.659, -11.656, 0.294], [3.106, -8.966, 0.294], [1.553, -6.276, 0.294], [0.0, -3.586, 0.294], [4.659, -6.276, 0.294], [3.106, -3.586, 2.193], [0.0, -8.966, 2.193], [4.659, -11.656, 2.193], [3.106, -8.966, 2.193], [1.553, -6.276, 2.193], [0.0, -3.586, 2.193], [4.659, -6.276, 2.193], [3.106, -10.759, 2.781], [1.553, -8.069, 2.781], [0.0, -5.38, 2.781], [4.659, -8.069, 2.781], [3.106, -5.38, 2.781], [1.553, -2.69, 2.781], [0.0, 0.0, 2.781], [3.103, -10.759, 4.69], [1.55, -8.071, 4.696], [0.003, -5.381, 4.696], [4.659, -8.069, 4.689], [3.107, -5.377, 4.69], [1.555, -2.692, 4.69], [-0.0, 0.003, 4.696], [3.106, -3.586, 5.268], [-0.005, -8.972, 5.261], [4.655, -11.648, 5.261], [3.107, -8.968, 5.258], [1.561, -6.276, 5.261], [0.001, -3.584, 5.258], [4.656, -6.276, 5.258], [4.658, -6.276, 7.173], [3.107, -8.966, 7.173], [0.001, -3.584, 7.173], [4.654, -11.632, 7.185], [1.576, -6.281, 7.185], [-0.017, -8.98, 7.185], [3.106, -3.585, 7.194], [0.022, -5.375, 7.711], [4.645, -13.43, 7.711], [1.545, -8.088, 7.71], [4.659, -8.068, 7.731], [1.546, -2.708, 7.76], [3.092, -10.742, 7.76], [3.128, -5.374, 7.76], [0.081, -5.39, 9.625], [1.501, -8.131, 9.625], [4.63, -13.372, 9.625], [4.658, -8.068, 9.656], [1.53, -2.737, 9.72], [3.076, -10.711, 9.719], [3.16, -5.374, 9.719], [4.682, -11.577, 10.16], [-0.079, -8.983, 10.161], [1.608, -6.333, 10.163], [3.103, -8.897, 10.285], [-0.057, -3.618, 10.287], [4.717, -6.307, 10.288], [3.107, -3.585, 10.305], [5.069, -10.381, 12.284], [0.238, -1.19, 12.286], [2.453, -7.267, 12.285], [3.113, -3.591, 12.887], [3.994, -5.88, 13.799], [0.688, -3.216, 13.8], [3.097, -9.761, 13.802], [4.662, -8.078, 14.426], [0.52, -5.251, 15.12], [1.42, -8.595, 15.121], [5.842, -5.012, 15.121], [3.461, -11.008, 15.872], [2.729, -5.573, 15.87], [1.586, -2.277, 15.874], [4.663, -8.078, 16.856], [0.004, -0.893, 17.274], [2.321, -7.634, 17.276], [-0.764, -4.949, 17.278], [0.004, -7.182, 17.779], [1.193, -4.202, 18.662], [1.989, -9.702, 18.664], [4.59, -4.952, 18.662], [0.39, -2.119, 19.459], [4.196, -10.05, 19.46], [3.188, -6.69, 19.463], [0.002, -7.182, 20.33], [1.53, -5.395, 20.834], [3.901, -12.13, 20.835], [0.784, -9.402, 20.838], [3.108, -3.596, 21.312]]}, "structure_relaxed_in_r2scan": {"lattice_angstrom": [[-1.553, -8.069, 0.0], [6.212, -5.38, 0.0], [1.559, -2.681, 36.54]], "species": ["Se", "Se", "Se", "Se", "Se", "Se", "Se", "Rh", "Rh", "Rh", "Rh", "Se", "N", "N", "N", "N", "N", "N", "N", "Al", "Al", "Al", "Al", "Al", "Al", "Al", "N", "N", "N", "N", "N", "N", "N", "Al", "Al", "Al", "Al", "Al", "Al", "Al", "N", "N", "N", "N", "N", "N", "N", "Al", "Al", "Al", "Al", "Al", "Al", "Al", "N", "N", "N", "N", "N", "N", "N", "Al", "Al", "Al", "Al", "Al", "Al", "Al", "N", "N", "N", "N", "N", "N", "N", "Al", "Al", "Al", "Al", "Al", "Al", "Al", "N", "N", "N", "N", "N", "N", "N", "Al", "Al", "Al", "Al", "Al", "Al", "Al", "N", "N", "N", "N", "N", "N", "N", "Al", "Al", "Al", "Al", "Al", "Al", "Al", "N", "N", "N", "N", "N", "N", "N", "Al", "Al", "Al", "Al", "Al", "Al", "Al", "N", "N", "N", "N", "N", "N", "N", "Al", "Al", "Al", "Al", "Al", "Al", "Al", "Se", "Se", "Se", "Se", "Rh", "Rh", "Rh", "Se", "Se", "Se", "Se", "Se", "Se", "Se", "Se", "Rh", "Rh", "Rh", "Se", "Se", "Se", "Se", "Se", "Se", "Se", "Se", "Rh", "Rh", "Rh", "Se"], "cartesian_positions_angstrom": [[1.18, -5.992, -14.379], [3.542, -3.415, -14.38], [4.591, -6.754, -14.377], [3.202, -8.536, -13.418], [4.236, -11.807, -13.416], [0.337, -3.89, -13.407], [0.002, -8.97, -12.73], [1.507, -7.2, -12.284], [5.476, -5.872, -12.283], [2.341, -3.09, -12.28], [4.656, -9.872, -11.989], [3.107, -5.386, -11.824], [3.139, -10.711, -10.268], [4.683, -8.121, -10.26], [-0.06, -5.374, -10.262], [1.613, -2.72, -10.232], [1.549, -8.003, -10.23], [6.156, -5.417, -10.231], [3.106, -5.38, -9.972], [-0.0, -8.966, -9.724], [3.099, -8.933, -9.707], [0.03, -3.595, -9.707], [4.635, -11.679, -9.707], [1.445, -6.264, -9.603], [3.169, -3.5, -9.603], [4.702, -6.374, -9.601], [-0.001, -8.966, -7.787], [3.096, -8.958, -7.765], [0.013, -3.584, -7.764], [4.653, -11.668, -7.765], [4.658, -6.298, -7.716], [1.533, -6.266, -7.718], [3.125, -3.576, -7.719], [1.554, -2.684, -7.178], [0.005, -0.004, -7.178], [1.547, -8.072, -7.178], [-0.02, -5.371, -7.172], [4.661, -8.091, -7.172], [3.122, -10.747, -7.171], [3.105, -5.38, -7.162], [3.111, -10.756, -5.263], [1.55, -8.072, -5.268], [-0.006, -5.377, -5.263], [4.659, -8.076, -5.263], [3.105, -5.38, -5.259], [1.552, -2.686, -5.267], [0.003, -0.001, -5.267], [3.108, -3.584, -4.691], [-0.0, -8.966, -4.685], [4.659, -11.657, -4.686], [3.105, -8.966, -4.686], [1.549, -6.276, -4.691], [0.001, -3.586, -4.686], [4.66, -6.28, -4.691], [3.106, -3.586, -2.781], [0.0, -8.966, -2.781], [4.659, -11.656, -2.781], [3.106, -8.966, -2.781], [1.553, -6.276, -2.781], [0.0, -3.586, -2.781], [4.659, -6.276, -2.781], [3.106, -10.759, -2.193], [1.553, -8.069, -2.193], [0.0, -5.38, -2.193], [4.659, -8.069, -2.193], [3.106, -5.38, -2.193], [1.553, -2.69, -2.193], [0.0, 0.0, -2.193], [3.106, -10.759, -0.294], [1.553, -8.069, -0.294], [0.0, -5.38, -0.294], [4.659, -8.069, -0.294], [3.106, -5.38, -0.294], [1.553, -2.69, -0.294], [0.0, 0.0, -0.294], [3.106, -3.586, 0.294], [0.0, -8.966, 0.294], [4.659, -11.656, 0.294], [3.106, -8.966, 0.294], [1.553, -6.276, 0.294], [0.0, -3.586, 0.294], [4.659, -6.276, 0.294], [3.106, -3.586, 2.193], [0.0, -8.966, 2.193], [4.659, -11.656, 2.193], [3.106, -8.966, 2.193], [1.553, -6.276, 2.193], [0.0, -3.586, 2.193], [4.659, -6.276, 2.193], [3.106, -10.759, 2.781], [1.553, -8.069, 2.781], [0.0, -5.38, 2.781], [4.659, -8.069, 2.781], [3.106, -5.38, 2.781], [1.553, -2.69, 2.781], [0.0, 0.0, 2.781], [3.104, -10.76, 4.686], [1.549, -8.073, 4.692], [0.004, -5.382, 4.692], [4.659, -8.07, 4.685], [3.106, -5.379, 4.686], [1.554, -2.692, 4.686], [-0.001, 0.004, 4.692], [3.106, -3.587, 5.268], [-0.006, -8.972, 5.268], [4.657, -11.649, 5.267], [3.106, -8.968, 5.262], [1.56, -6.28, 5.268], [0.001, -3.586, 5.262], [4.657, -6.277, 5.262], [4.66, -6.279, 7.165], [3.105, -8.965, 7.165], [-0.002, -3.589, 7.165], [4.656, -11.633, 7.18], [1.575, -6.288, 7.18], [-0.02, -8.982, 7.181], [3.105, -3.588, 7.178], [0.026, -5.378, 7.734], [4.642, -13.429, 7.734], [1.543, -8.095, 7.735], [4.659, -8.071, 7.747], [1.544, -2.714, 7.77], [3.09, -10.742, 7.768], [3.129, -5.377, 7.769], [0.084, -5.392, 9.631], [1.502, -8.139, 9.634], [4.624, -13.373, 9.632], [4.659, -8.073, 9.651], [1.529, -2.744, 9.695], [3.071, -10.715, 9.692], [3.162, -5.376, 9.695], [4.677, -11.575, 10.184], [-0.082, -8.992, 10.181], [1.614, -6.336, 10.185], [3.111, -8.91, 10.31], [-0.054, -3.616, 10.314], [4.707, -6.313, 10.309], [3.106, -3.589, 10.298], [5.007, -10.39, 12.282], [0.277, -1.233, 12.283], [2.494, -7.216, 12.286], [3.11, -3.591, 12.827], [4.031, -5.86, 13.794], [0.709, -3.23, 13.802], [3.064, -9.739, 13.792], [4.673, -8.076, 14.393], [0.534, -5.238, 15.112], [1.417, -8.586, 15.11], [5.848, -5.003, 15.112], [3.485, -11.001, 15.886], [2.732, -5.584, 15.888], [1.585, -2.246, 15.905], [4.668, -8.067, 16.829], [0.006, -0.872, 17.267], [2.321, -7.636, 17.249], [-0.749, -4.946, 17.256], [0.015, -7.179, 17.804], [1.181, -4.175, 18.647], [2.01, -9.684, 18.653], [4.58, -4.963, 18.654], [0.389, -2.09, 19.473], [4.213, -10.061, 19.464], [3.172, -6.688, 19.472], [-0.002, -7.166, 20.378], [1.529, -5.375, 20.859], [3.892, -12.13, 20.856], [0.801, -9.392, 20.854], [3.108, -3.59, 21.345]]}}, {"contact_face": "(02-21)", "contact_strains_percent": [-2.5, -4.1], "area_angstrom2": 58.5, "formula": "Al63N63Rh12Se32", "electron_barrier_eV": 1.19, "hole_barrier_eV": 4.42, "interface_energy_J_per_m2": 2.07, "rough_electron_barrier_at_the_opposite_face_eV": 3.71, "k_mesh": [4, 4, 1], "largest_force_eV_per_angstrom": 0.078, "relaxation_settled": true, "thickest_mixed_layer_angstrom": 0.0, "contact_atoms": 44, "contact_atoms_over_3.6_angstrom_from_the_semiconductors": 29, "structure_from_the_learned_potential": {"lattice_angstrom": [[-1.553, -8.069, 0.0], [6.212, -5.38, 0.0], [0.31, -4.499, 37.059]], "species": ["Se", "Se", "Se", "Se", "Se", "Se", "Se", "Rh", "Se", "Rh", "Rh", "Se", "N", "N", "N", "N", "N", "N", "N", "Al", "Al", "Al", "Al", "Al", "Al", "Al", "N", "N", "N", "N", "N", "N", "N", "Al", "Al", "Al", "Al", "Al", "Al", "Al", "N", "N", "N", "N", "N", "N", "N", "Al", "Al", "Al", "Al", "Al", "Al", "Al", "N", "N", "N", "N", "N", "N", "N", "Al", "Al", "Al", "Al", "Al", "Al", "Al", "N", "N", "N", "N", "N", "N", "N", "Al", "Al", "Al", "Al", "Al", "Al", "Al", "N", "N", "N", "N", "N", "N", "N", "Al", "Al", "Al", "Al", "Al", "Al", "Al", "N", "N", "N", "N", "N", "N", "N", "Al", "Al", "Al", "Al", "Al", "Al", "Al", "N", "N", "N", "N", "N", "N", "N", "Al", "Al", "Al", "Al", "Al", "Al", "Al", "N", "N", "N", "N", "N", "N", "N", "Al", "Al", "Al", "Al", "Al", "Al", "Al", "Se", "Se", "Se", "Se", "Se", "Se", "Se", "Rh", "Rh", "Rh", "Se", "Se", "Se", "Se", "Se", "Se", "Se", "Se", "Rh", "Rh", "Rh", "Se", "Se", "Se", "Se", "Se", "Se", "Se", "Se", "Rh", "Rh", "Rh"], "cartesian_positions_angstrom": [[-0.011, -0.764, -15.022], [4.681, -11.071, -14.342], [3.472, -7.7, -14.31], [2.536, -2.383, -14.255], [3.362, -4.511, -13.454], [-0.057, -3.966, -13.434], [1.212, -7.196, -13.341], [4.601, -8.063, -12.164], [-0.052, -0.556, -12.16], [0.879, -9.226, -12.067], [1.468, -5.151, -12.039], [3.143, -10.06, -11.969], [1.62, -2.646, -10.304], [0.08, -5.37, -10.303], [3.02, -5.391, -10.256], [6.17, -5.41, -10.193], [3.154, -10.704, -10.18], [1.485, -8.143, -10.149], [4.667, -8.058, -10.112], [4.753, -11.643, -9.751], [0.061, -3.576, -9.744], [3.08, -3.612, -9.714], [4.571, -6.246, -9.671], [1.534, -6.338, -9.65], [-0.031, -9.005, -9.574], [3.078, -8.901, -9.56], [4.671, -11.655, -7.825], [0.023, -3.588, -7.797], [3.122, -3.584, -7.791], [4.641, -6.261, -7.762], [1.548, -6.301, -7.741], [-0.026, -8.975, -7.7], [3.107, -8.961, -7.699], [0.004, -5.376, -7.196], [4.684, -8.063, -7.184], [3.118, -10.77, -7.18], [3.091, -5.377, -7.18], [1.561, -2.706, -7.169], [6.192, -5.368, -7.169], [1.538, -8.077, -7.14], [3.111, -10.767, -5.278], [1.55, -8.072, -5.249], [-0.006, -5.38, -5.284], [4.669, -8.067, -5.276], [3.101, -5.378, -5.274], [1.558, -2.699, -5.268], [-0.007, 0.007, -5.27], [3.11, -3.589, -4.68], [-0.006, -8.97, -4.684], [4.66, -11.655, -4.678], [3.111, -8.968, -4.689], [1.548, -6.275, -4.684], [0.002, -3.59, -4.683], [4.655, -6.275, -4.685], [3.106, -3.586, -2.781], [0.0, -8.966, -2.781], [4.659, -11.656, -2.781], [3.106, -8.966, -2.781], [1.553, -6.276, -2.781], [0.0, -3.586, -2.781], [4.659, -6.276, -2.781], [3.106, -10.759, -2.193], [1.553, -8.069, -2.193], [0.0, -5.38, -2.193], [4.659, -8.069, -2.193], [3.106, -5.38, -2.193], [1.553, -2.69, -2.193], [0.0, 0.0, -2.193], [3.106, -10.759, -0.294], [1.553, -8.069, -0.294], [0.0, -5.38, -0.294], [4.659, -8.069, -0.294], [3.106, -5.38, -0.294], [1.553, -2.69, -0.294], [0.0, 0.0, -0.294], [3.106, -3.586, 0.294], [0.0, -8.966, 0.294], [4.659, -11.656, 0.294], [3.106, -8.966, 0.294], [1.553, -6.276, 0.294], [0.0, -3.586, 0.294], [4.659, -6.276, 0.294], [3.106, -3.586, 2.193], [0.0, -8.966, 2.193], [4.659, -11.656, 2.193], [3.106, -8.966, 2.193], [1.553, -6.276, 2.193], [0.0, -3.586, 2.193], [4.659, -6.276, 2.193], [3.106, -10.759, 2.781], [1.553, -8.069, 2.781], [0.0, -5.38, 2.781], [4.659, -8.069, 2.781], [3.106, -5.38, 2.781], [1.553, -2.69, 2.781], [0.0, 0.0, 2.781], [3.109, -10.76, 4.704], [1.552, -8.069, 4.693], [-0.0, -5.378, 4.696], [4.662, -8.07, 4.7], [3.104, -5.381, 4.697], [1.548, -2.689, 4.691], [0.0, 0.002, 4.699], [3.098, -3.584, 5.246], [0.001, -8.967, 5.254], [4.666, -11.655, 5.264], [3.105, -8.961, 5.255], [1.548, -6.278, 5.256], [0.003, -3.589, 5.264], [4.659, -6.276, 5.253], [3.091, -3.577, 7.161], [0.003, -8.967, 7.176], [3.104, -8.956, 7.18], [4.655, -6.276, 7.18], [1.548, -6.278, 7.18], [0.009, -3.592, 7.201], [4.674, -11.657, 7.205], [3.097, -10.759, 7.683], [3.096, -5.368, 7.699], [4.664, -8.072, 7.721], [0.003, -0.016, 7.721], [1.545, -8.064, 7.734], [1.553, -2.677, 7.743], [0.019, -5.38, 7.765], [3.087, -10.77, 9.596], [3.09, -5.337, 9.616], [4.665, -8.081, 9.663], [-0.008, -0.041, 9.663], [1.545, -8.069, 9.68], [1.553, -2.659, 9.713], [0.029, -5.393, 9.755], [4.644, -11.68, 10.132], [3.096, -8.994, 10.152], [4.613, -6.271, 10.171], [3.099, -3.575, 10.173], [0.006, -3.574, 10.258], [0.0, -8.933, 10.278], [1.616, -6.302, 10.306], [3.278, -6.799, 12.236], [3.754, -11.931, 12.331], [3.458, -9.313, 12.547], [0.168, -3.324, 12.76], [-0.01, -8.65, 12.817], [2.64, -3.615, 12.844], [0.399, -5.768, 13.207], [1.72, -9.747, 14.262], [2.571, -5.698, 14.318], [-1.326, -7.047, 14.38], [4.912, -6.153, 14.973], [2.168, -7.736, 15.642], [3.361, -11.0, 15.67], [1.408, -2.379, 15.732], [2.156, -4.51, 16.444], [4.863, -9.335, 16.441], [-0.084, -7.27, 16.511], [4.877, -6.06, 17.354], [0.248, -5.254, 17.853], [3.358, -7.939, 17.861], [1.038, -1.207, 17.895], [1.841, -9.799, 18.442], [0.613, -3.241, 19.23], [1.835, -6.552, 19.248], [4.532, -11.382, 19.259], [-0.892, -8.083, 20.07], [3.33, -4.876, 20.038], [4.563, -8.167, 20.055], [1.802, -9.674, 20.853], [4.904, -6.166, 21.417], [1.846, -3.461, 21.389], [4.157, -10.174, 21.404]]}, "structure_relaxed_in_r2scan": {"lattice_angstrom": [[-1.553, -8.069, 0.0], [6.212, -5.38, 0.0], [0.367, -4.541, 37.142]], "species": ["Se", "Se", "Se", "Se", "Se", "Se", "Se", "Rh", "Se", "Rh", "Rh", "Se", "N", "N", "N", "N", "N", "N", "N", "Al", "Al", "Al", "Al", "Al", "Al", "Al", "N", "N", "N", "N", "N", "N", "N", "Al", "Al", "Al", "Al", "Al", "Al", "Al", "N", "N", "N", "N", "N", "N", "N", "Al", "Al", "Al", "Al", "Al", "Al", "Al", "N", "N", "N", "N", "N", "N", "N", "Al", "Al", "Al", "Al", "Al", "Al", "Al", "N", "N", "N", "N", "N", "N", "N", "Al", "Al", "Al", "Al", "Al", "Al", "Al", "N", "N", "N", "N", "N", "N", "N", "Al", "Al", "Al", "Al", "Al", "Al", "Al", "N", "N", "N", "N", "N", "N", "N", "Al", "Al", "Al", "Al", "Al", "Al", "Al", "N", "N", "N", "N", "N", "N", "N", "Al", "Al", "Al", "Al", "Al", "Al", "Al", "N", "N", "N", "N", "N", "N", "N", "Al", "Al", "Al", "Al", "Al", "Al", "Al", "Se", "Se", "Se", "Se", "Se", "Se", "Se", "Rh", "Rh", "Rh", "Se", "Se", "Se", "Se", "Se", "Se", "Se", "Se", "Rh", "Rh", "Rh", "Se", "Se", "Se", "Se", "Se", "Se", "Se", "Se", "Rh", "Rh", "Rh"], "cartesian_positions_angstrom": [[-0.01, -0.795, -15.042], [4.693, -11.045, -14.345], [3.455, -7.687, -14.315], [2.56, -2.368, -14.244], [3.38, -4.485, -13.44], [-0.045, -3.947, -13.401], [1.211, -7.189, -13.326], [4.581, -8.05, -12.161], [-0.058, -0.52, -12.216], [0.896, -9.202, -12.068], [1.482, -5.096, -11.989], [3.14, -10.056, -11.976], [1.617, -2.65, -10.273], [0.084, -5.359, -10.271], [3.021, -5.394, -10.25], [6.176, -5.404, -10.175], [3.154, -10.693, -10.175], [1.483, -8.144, -10.134], [4.667, -8.062, -10.111], [4.753, -11.644, -9.751], [0.063, -3.567, -9.723], [3.084, -3.607, -9.71], [4.586, -6.242, -9.676], [1.535, -6.34, -9.641], [-0.039, -9.001, -9.572], [3.081, -8.901, -9.554], [4.669, -11.651, -7.812], [0.021, -3.586, -7.773], [3.125, -3.587, -7.776], [4.64, -6.264, -7.752], [1.549, -6.3, -7.727], [-0.024, -8.976, -7.685], [3.107, -8.958, -7.685], [0.003, -5.377, -7.194], [4.683, -8.061, -7.178], [3.119, -10.768, -7.179], [3.094, -5.379, -7.178], [1.563, -2.705, -7.169], [6.192, -5.368, -7.176], [1.537, -8.076, -7.137], [3.111, -10.766, -5.269], [1.55, -8.073, -5.239], [-0.006, -5.379, -5.275], [4.669, -8.065, -5.265], [3.102, -5.378, -5.265], [1.559, -2.699, -5.26], [-0.009, 0.008, -5.265], [3.11, -3.589, -4.686], [-0.007, -8.969, -4.692], [4.66, -11.655, -4.685], [3.112, -8.967, -4.694], [1.549, -6.275, -4.691], [0.003, -3.589, -4.689], [4.655, -6.274, -4.69], [3.106, -3.586, -2.781], [0.0, -8.966, -2.781], [4.659, -11.656, -2.781], [3.106, -8.966, -2.781], [1.553, -6.276, -2.781], [0.0, -3.586, -2.781], [4.659, -6.276, -2.781], [3.106, -10.759, -2.193], [1.553, -8.069, -2.193], [0.0, -5.38, -2.193], [4.659, -8.069, -2.193], [3.106, -5.38, -2.193], [1.553, -2.69, -2.193], [0.0, 0.0, -2.193], [3.106, -10.759, -0.294], [1.553, -8.069, -0.294], [0.0, -5.38, -0.294], [4.659, -8.069, -0.294], [3.106, -5.38, -0.294], [1.553, -2.69, -0.294], [0.0, 0.0, -0.294], [3.106, -3.586, 0.294], [0.0, -8.966, 0.294], [4.659, -11.656, 0.294], [3.106, -8.966, 0.294], [1.553, -6.276, 0.294], [0.0, -3.586, 0.294], [4.659, -6.276, 0.294], [3.106, -3.586, 2.193], [0.0, -8.966, 2.193], [4.659, -11.656, 2.193], [3.106, -8.966, 2.193], [1.553, -6.276, 2.193], [0.0, -3.586, 2.193], [4.659, -6.276, 2.193], [3.106, -10.759, 2.781], [1.553, -8.069, 2.781], [0.0, -5.38, 2.781], [4.659, -8.069, 2.781], [3.106, -5.38, 2.781], [1.553, -2.69, 2.781], [0.0, 0.0, 2.781], [3.109, -10.759, 4.697], [1.552, -8.069, 4.689], [-0.001, -5.379, 4.692], [4.661, -8.071, 4.693], [3.103, -5.382, 4.691], [1.547, -2.689, 4.687], [-0.0, 0.002, 4.694], [3.099, -3.584, 5.252], [0.0, -8.967, 5.26], [4.665, -11.656, 5.273], [3.104, -8.961, 5.263], [1.547, -6.277, 5.265], [0.001, -3.59, 5.272], [4.658, -6.277, 5.26], [3.091, -3.579, 7.151], [0.002, -8.967, 7.167], [3.102, -8.958, 7.173], [4.654, -6.277, 7.168], [1.545, -6.279, 7.176], [0.005, -3.595, 7.191], [4.671, -11.659, 7.198], [3.093, -10.761, 7.711], [3.096, -5.369, 7.724], [4.661, -8.071, 7.745], [-0.0, -0.02, 7.743], [1.545, -8.066, 7.758], [1.552, -2.68, 7.759], [0.015, -5.382, 7.79], [3.086, -10.767, 9.598], [3.088, -5.342, 9.612], [4.663, -8.076, 9.654], [-0.006, -0.046, 9.658], [1.54, -8.076, 9.68], [1.548, -2.664, 9.681], [0.023, -5.395, 9.754], [4.634, -11.686, 10.171], [3.102, -8.993, 10.194], [4.61, -6.269, 10.224], [3.094, -3.578, 10.225], [0.003, -3.568, 10.279], [-0.004, -8.949, 10.294], [1.617, -6.306, 10.338], [3.281, -6.806, 12.265], [3.745, -12.016, 12.345], [3.463, -9.328, 12.571], [0.17, -3.249, 12.749], [0.014, -8.643, 12.846], [2.641, -3.614, 12.755], [0.412, -5.801, 13.231], [1.723, -9.767, 14.291], [2.558, -5.712, 14.352], [-1.331, -7.064, 14.411], [4.908, -6.167, 15.019], [2.247, -7.782, 15.684], [3.356, -11.025, 15.704], [1.412, -2.406, 15.768], [2.151, -4.554, 16.473], [4.871, -9.365, 16.529], [-0.05, -7.303, 16.534], [4.872, -6.086, 17.414], [0.254, -5.275, 17.906], [3.358, -7.971, 17.943], [1.035, -1.242, 17.939], [1.852, -9.83, 18.498], [0.643, -3.278, 19.309], [1.842, -6.578, 19.302], [4.555, -11.398, 19.328], [-0.865, -8.125, 20.104], [3.362, -4.921, 20.133], [4.606, -8.206, 20.143], [1.836, -9.717, 20.922], [4.969, -6.192, 21.488], [1.9, -3.512, 21.503], [4.201, -10.21, 21.495]]}}, {"contact_face": "(02-21)", "contact_strains_percent": [-2.5, -4.1], "area_angstrom2": 58.5, "formula": "Al63N63Rh12Se29", "electron_barrier_eV": 1.68, "hole_barrier_eV": 3.93, "interface_energy_J_per_m2": 2.03, "rough_electron_barrier_at_the_opposite_face_eV": 4.04, "k_mesh": [4, 4, 1], "largest_force_eV_per_angstrom": 0.076, "relaxation_settled": true, "thickest_mixed_layer_angstrom": 0.0, "contact_atoms": 41, "contact_atoms_over_3.6_angstrom_from_the_semiconductors": 28, "structure_from_the_learned_potential": {"lattice_angstrom": [[-1.553, 8.069, 0.0], [-6.212, -5.38, 0.0], [-2.106, 0.934, 36.511]], "species": ["Se", "Se", "Se", "Se", "Se", "Se", "Se", "Rh", "Rh", "Rh", "Se", "N", "N", "N", "N", "N", "N", "N", "Al", "Al", "Al", "Al", "Al", "Al", "Al", "N", "N", "N", "N", "N", "N", "N", "Al", "Al", "Al", "Al", "Al", "Al", "Al", "N", "N", "N", "N", "N", "N", "N", "Al", "Al", "Al", "Al", "Al", "Al", "Al", "N", "N", "N", "N", "N", "N", "N", "Al", "Al", "Al", "Al", "Al", "Al", "Al", "N", "N", "N", "N", "N", "N", "N", "Al", "Al", "Al", "Al", "Al", "Al", "Al", "N", "N", "N", "N", "N", "N", "N", "Al", "Al", "Al", "Al", "Al", "Al", "Al", "N", "N", "N", "N", "N", "N", "N", "Al", "Al", "Al", "Al", "Al", "Al", "Al", "N", "N", "N", "N", "N", "N", "N", "Al", "Al", "Al", "Al", "Al", "Al", "Al", "N", "N", "N", "N", "N", "N", "N", "Al", "Al", "Al", "Al", "Al", "Al", "Al", "Se", "Se", "Se", "Se", "Rh", "Rh", "Rh", "Se", "Se", "Se", "Se", "Se", "Se", "Se", "Se", "Rh", "Rh", "Rh", "Se", "Se", "Se", "Se", "Se", "Se", "Se", "Se", "Rh", "Rh", "Rh", "Se"], "cartesian_positions_angstrom": [[-7.304, 1.126, -14.334], [-3.151, -2.433, -14.287], [-2.286, 3.024, -14.287], [-1.046, 0.114, -13.419], [-6.201, -1.889, -13.434], [-5.52, 3.532, -13.279], [-4.024, 0.437, -12.446], [-6.555, 0.095, -12.233], [-3.533, 2.88, -12.138], [-5.856, -3.799, -11.984], [-2.799, 5.223, -11.927], [-6.163, -5.306, -10.274], [-4.74, -2.759, -10.259], [-3.157, -0.015, -10.197], [-1.563, 2.634, -10.267], [-4.572, 2.72, -10.236], [-6.236, 0.0, -10.18], [-3.085, 5.391, -10.089], [-1.539, -0.798, -9.734], [-6.179, 1.835, -9.744], [-4.676, -0.952, -9.73], [-4.732, 4.477, -9.673], [-1.511, 4.402, -9.622], [-3.092, 1.753, -9.635], [-6.25, -3.583, -9.537], [-1.537, -0.887, -7.797], [-6.201, 1.804, -7.801], [-4.667, -0.92, -7.782], [-4.67, 4.495, -7.766], [-1.552, 4.464, -7.734], [-3.103, 1.792, -7.729], [-6.228, -3.586, -7.677], [-6.201, 0.005, -7.201], [-3.107, 5.389, -7.192], [-7.756, 2.674, -7.171], [-4.659, 2.696, -7.183], [-3.11, -0.016, -7.204], [-4.661, -2.684, -7.154], [-1.57, 2.686, -7.125], [-4.657, -2.69, -5.258], [-6.209, 0.004, -5.284], [-3.106, -0.007, -5.284], [-4.662, 2.691, -5.274], [0.002, -0.01, -5.268], [-1.558, 2.69, -5.24], [-3.107, 5.382, -5.282], [-6.211, -3.592, -4.683], [-1.552, 4.489, -4.686], [-4.659, -0.895, -4.687], [-6.21, 1.791, -4.684], [-1.556, -0.898, -4.687], [-3.113, 1.786, -4.686], [-4.656, 4.483, -4.684], [-6.212, -3.586, -2.781], [-1.553, 4.483, -2.781], [-4.659, -0.897, -2.781], [-6.212, 1.793, -2.781], [-1.553, -0.897, -2.781], [-3.106, 1.793, -2.781], [-4.659, 4.483, -2.781], [-4.659, -2.69, -2.193], [-6.212, 0.0, -2.193], [-3.106, 0.0, -2.193], [-4.659, 2.69, -2.193], [0.0, 0.0, -2.193], [-1.553, 2.69, -2.193], [-3.106, 5.38, -2.193], [-4.659, -2.69, -0.294], [-6.212, 0.0, -0.294], [-3.106, 0.0, -0.294], [-4.659, 2.69, -0.294], [0.0, 0.0, -0.294], [-1.553, 2.69, -0.294], [-3.106, 5.38, -0.294], [-6.212, -3.586, 0.294], [-1.553, 4.483, 0.294], [-4.659, -0.897, 0.294], [-6.212, 1.793, 0.294], [-1.553, -0.897, 0.294], [-3.106, 1.793, 0.294], [-4.659, 4.483, 0.294], [-6.212, -3.586, 2.193], [-1.553, 4.483, 2.193], [-4.659, -0.897, 2.193], [-6.212, 1.793, 2.193], [-1.553, -0.897, 2.193], [-3.106, 1.793, 2.193], [-4.659, 4.483, 2.193], [-4.659, -2.69, 2.781], [-6.212, 0.0, 2.781], [-3.106, 0.0, 2.781], [-4.659, 2.69, 2.781], [0.0, 0.0, 2.781], [-1.553, 2.69, 2.781], [-3.106, 5.38, 2.781], [-4.657, -2.695, 4.702], [-6.218, 0.005, 4.694], [-3.109, 0.002, 4.705], [-4.663, 2.69, 4.693], [0.007, 0.0, 4.69], [-1.55, 2.693, 4.697], [-3.106, 5.375, 4.696], [-6.215, -3.592, 5.261], [-1.553, 4.485, 5.266], [-4.674, -0.899, 5.246], [-6.211, 1.795, 5.269], [-1.542, -0.897, 5.242], [-3.108, 1.806, 5.253], [-4.654, 4.476, 5.262], [-1.534, -0.89, 7.151], [-4.689, -0.904, 7.168], [-3.109, 1.812, 7.172], [-1.555, 4.49, 7.199], [-4.644, 4.471, 7.202], [-6.214, -3.594, 7.186], [-6.206, 1.796, 7.203], [-3.109, -0.002, 7.628], [-3.101, 5.406, 7.73], [-1.551, 2.692, 7.742], [-7.76, 2.689, 7.76], [-4.655, -2.703, 7.698], [-6.226, 0.01, 7.757], [-4.658, 2.676, 7.773], [-3.148, -0.024, 9.498], [-3.107, 5.461, 9.678], [-1.546, 2.688, 9.673], [0.002, 0.006, 9.704], [-4.609, -2.707, 9.638], [-6.224, -0.006, 9.738], [-4.65, 2.666, 9.771], [-3.071, 1.722, 10.208], [-1.603, -0.789, 10.218], [-4.652, -0.911, 10.06], [-6.189, -3.58, 10.248], [-1.586, 4.48, 10.254], [-4.604, 4.478, 10.151], [-6.245, 1.79, 10.401], [-2.65, 0.507, 12.267], [-2.532, 4.317, 12.48], [-5.685, -3.035, 12.5], [-6.326, 1.572, 12.833], [-2.448, 6.446, 13.823], [-1.643, 2.341, 13.809], [-5.519, 3.741, 13.816], [-3.216, -2.084, 14.423], [-3.649, 2.866, 15.103], [-1.184, 0.383, 15.162], [-6.404, -1.572, 15.149], [-1.658, 5.49, 15.906], [-4.384, 0.801, 15.944], [-5.145, -4.573, 15.948], [-3.163, -2.164, 16.819], [-6.336, 1.477, 17.315], [-5.567, -2.542, 17.326], [-2.439, 0.141, 17.337], [-1.736, 2.446, 17.89], [-5.926, -0.516, 18.687], [-0.514, -0.579, 18.711], [-4.82, 2.899, 18.713], [-4.777, -3.532, 19.502], [-2.841, 5.381, 19.506], [-3.667, -0.088, 19.523], [-1.643, 2.344, 20.306], [-3.257, -2.092, 20.878], [-4.014, 1.94, 20.884], [-0.92, 4.623, 20.871], [-6.359, 1.523, 21.521]]}, "structure_relaxed_in_r2scan": {"lattice_angstrom": [[-1.553, 8.069, 0.0], [-6.212, -5.38, 0.0], [-1.956, 1.046, 36.492]], "species": ["Se", "Se", "Se", "Se", "Se", "Se", "Se", "Rh", "Rh", "Rh", "Se", "N", "N", "N", "N", "N", "N", "N", "Al", "Al", "Al", "Al", "Al", "Al", "Al", "N", "N", "N", "N", "N", "N", "N", "Al", "Al", "Al", "Al", "Al", "Al", "Al", "N", "N", "N", "N", "N", "N", "N", "Al", "Al", "Al", "Al", "Al", "Al", "Al", "N", "N", "N", "N", "N", "N", "N", "Al", "Al", "Al", "Al", "Al", "Al", "Al", "N", "N", "N", "N", "N", "N", "N", "Al", "Al", "Al", "Al", "Al", "Al", "Al", "N", "N", "N", "N", "N", "N", "N", "Al", "Al", "Al", "Al", "Al", "Al", "Al", "N", "N", "N", "N", "N", "N", "N", "Al", "Al", "Al", "Al", "Al", "Al", "Al", "N", "N", "N", "N", "N", "N", "N", "Al", "Al", "Al", "Al", "Al", "Al", "Al", "N", "N", "N", "N", "N", "N", "N", "Al", "Al", "Al", "Al", "Al", "Al", "Al", "Se", "Se", "Se", "Se", "Rh", "Rh", "Rh", "Se", "Se", "Se", "Se", "Se", "Se", "Se", "Se", "Rh", "Rh", "Rh", "Se", "Se", "Se", "Se", "Se", "Se", "Se", "Se", "Rh", "Rh", "Rh", "Se"], "cartesian_positions_angstrom": [[-7.299, 1.12, -14.344], [-3.109, -2.412, -14.31], [-2.236, 3.034, -14.282], [-1.03, 0.11, -13.423], [-6.152, -1.883, -13.413], [-5.465, 3.545, -13.32], [-4.029, 0.478, -12.5], [-6.555, 0.13, -12.232], [-3.512, 2.896, -12.138], [-5.798, -3.812, -12.007], [-2.792, 5.235, -11.929], [-6.161, -5.301, -10.263], [-4.741, -2.757, -10.269], [-3.152, -0.008, -10.164], [-1.584, 2.655, -10.223], [-4.562, 2.731, -10.243], [-6.232, -0.004, -10.178], [-3.081, 5.406, -10.084], [-1.536, -0.786, -9.722], [-6.175, 1.836, -9.748], [-4.671, -0.941, -9.726], [-4.727, 4.488, -9.675], [-1.513, 4.419, -9.61], [-3.095, 1.756, -9.619], [-6.259, -3.575, -9.55], [-1.534, -0.889, -7.783], [-6.194, 1.805, -7.797], [-4.668, -0.923, -7.771], [-4.67, 4.496, -7.761], [-1.551, 4.469, -7.719], [-3.108, 1.793, -7.712], [-6.228, -3.583, -7.682], [-6.198, 0.005, -7.197], [-3.106, 5.389, -7.186], [-7.752, 2.677, -7.176], [-4.659, 2.697, -7.176], [-3.11, -0.017, -7.203], [-4.663, -2.685, -7.153], [-1.569, 2.687, -7.124], [-4.658, -2.691, -5.251], [-6.207, 0.005, -5.275], [-3.106, -0.006, -5.276], [-4.663, 2.694, -5.265], [0.003, -0.009, -5.265], [-1.557, 2.691, -5.233], [-3.107, 5.382, -5.271], [-6.212, -3.592, -4.688], [-1.551, 4.49, -4.692], [-4.658, -0.895, -4.691], [-6.21, 1.792, -4.687], [-1.555, -0.897, -4.692], [-3.112, 1.787, -4.691], [-4.657, 4.484, -4.687], [-6.212, -3.586, -2.781], [-1.553, 4.483, -2.781], [-4.659, -0.897, -2.781], [-6.212, 1.793, -2.781], [-1.553, -0.897, -2.781], [-3.106, 1.793, -2.781], [-4.659, 4.483, -2.781], [-4.659, -2.69, -2.193], [-6.212, 0.0, -2.193], [-3.106, 0.0, -2.193], [-4.659, 2.69, -2.193], [0.0, 0.0, -2.193], [-1.553, 2.69, -2.193], [-3.106, 5.38, -2.193], [-4.659, -2.69, -0.294], [-6.212, 0.0, -0.294], [-3.106, 0.0, -0.294], [-4.659, 2.69, -0.294], [0.0, 0.0, -0.294], [-1.553, 2.69, -0.294], [-3.106, 5.38, -0.294], [-6.212, -3.586, 0.294], [-1.553, 4.483, 0.294], [-4.659, -0.897, 0.294], [-6.212, 1.793, 0.294], [-1.553, -0.897, 0.294], [-3.106, 1.793, 0.294], [-4.659, 4.483, 0.294], [-6.212, -3.586, 2.193], [-1.553, 4.483, 2.193], [-4.659, -0.897, 2.193], [-6.212, 1.793, 2.193], [-1.553, -0.897, 2.193], [-3.106, 1.793, 2.193], [-4.659, 4.483, 2.193], [-4.659, -2.69, 2.781], [-6.212, 0.0, 2.781], [-3.106, 0.0, 2.781], [-4.659, 2.69, 2.781], [0.0, 0.0, 2.781], [-1.553, 2.69, 2.781], [-3.106, 5.38, 2.781], [-4.655, -2.696, 4.692], [-6.219, 0.004, 4.692], [-3.108, -0.001, 4.698], [-4.66, 2.686, 4.683], [0.004, -0.002, 4.688], [-1.553, 2.695, 4.696], [-3.106, 5.379, 4.685], [-6.213, -3.591, 5.259], [-1.559, 4.49, 5.274], [-4.671, -0.901, 5.25], [-6.207, 1.797, 5.273], [-1.546, -0.9, 5.256], [-3.11, 1.799, 5.263], [-4.649, 4.473, 5.262], [-1.546, -0.897, 7.16], [-4.682, -0.912, 7.153], [-3.112, 1.798, 7.172], [-1.567, 4.5, 7.196], [-4.64, 4.466, 7.165], [-6.211, -3.595, 7.165], [-6.201, 1.801, 7.19], [-3.118, -0.011, 7.678], [-3.128, 5.397, 7.783], [-1.55, 2.692, 7.736], [-7.761, 2.686, 7.763], [-4.639, -2.718, 7.712], [-6.218, 0.011, 7.753], [-4.652, 2.692, 7.805], [-3.163, -0.039, 9.551], [-3.136, 5.447, 9.719], [-1.542, 2.694, 9.631], [0.012, 0.0, 9.68], [-4.603, -2.74, 9.598], [-6.212, 0.0, 9.688], [-4.628, 2.68, 9.756], [-3.06, 1.735, 10.219], [-1.587, -0.793, 10.242], [-4.678, -0.959, 10.076], [-6.193, -3.578, 10.23], [-1.568, 4.488, 10.218], [-4.64, 4.464, 10.392], [-6.213, 1.794, 10.364], [-2.44, 0.676, 12.283], [-2.235, 4.432, 12.474], [-5.543, -2.824, 12.395], [-6.147, 1.734, 12.774], [-2.238, 6.601, 13.75], [-1.398, 2.492, 13.789], [-5.339, 3.961, 13.537], [-3.022, -1.922, 14.296], [-3.494, 3.029, 14.959], [-0.979, 0.524, 15.131], [-6.197, -1.435, 15.143], [-1.471, 5.644, 15.855], [-4.21, 0.968, 15.89], [-4.941, -4.439, 15.905], [-2.982, -2.03, 16.722], [-6.161, 1.618, 17.278], [-5.378, -2.426, 17.292], [-2.262, 0.27, 17.28], [-1.558, 2.563, 17.844], [-5.745, -0.388, 18.653], [-0.339, -0.458, 18.658], [-4.631, 3.008, 18.676], [-4.593, -3.411, 19.455], [-2.669, 5.5, 19.472], [-3.498, 0.03, 19.476], [-1.466, 2.468, 20.26], [-3.088, -1.983, 20.833], [-3.844, 2.063, 20.849], [-0.753, 4.736, 20.851], [-6.217, 1.652, 21.439]]}}, {"contact_face": "(0001)", "contact_strains_percent": [-4.1, -4.1], "area_angstrom2": 58.5, "formula": "Al63N63Rh12Se29", "electron_barrier_eV": 2.12, "hole_barrier_eV": 3.48, "interface_energy_J_per_m2": 2.08, "rough_electron_barrier_at_the_opposite_face_eV": 3.9, "k_mesh": [4, 4, 1], "largest_force_eV_per_angstrom": 0.116, "relaxation_settled": true, "thickest_mixed_layer_angstrom": 0.0, "contact_atoms": 41, "contact_atoms_over_3.6_angstrom_from_the_semiconductors": 29, "structure_from_the_learned_potential": {"lattice_angstrom": [[-1.553, 8.069, 0.0], [-6.212, -5.38, 0.0], [1.566, 3.601, 36.567]], "species": ["Se", "Se", "Se", "Se", "Se", "Se", "Rh", "Se", "Rh", "Rh", "Se", "N", "N", "N", "N", "N", "N", "N", "Al", "Al", "Al", "Al", "Al", "Al", "Al", "N", "N", "N", "N", "N", "N", "N", "Al", "Al", "Al", "Al", "Al", "Al", "Al", "N", "N", "N", "N", "N", "N", "N", "Al", "Al", "Al", "Al", "Al", "Al", "Al", "N", "N", "N", "N", "N", "N", "N", "Al", "Al", "Al", "Al", "Al", "Al", "Al", "N", "N", "N", "N", "N", "N", "N", "Al", "Al", "Al", "Al", "Al", "Al", "Al", "N", "N", "N", "N", "N", "N", "N", "Al", "Al", "Al", "Al", "Al", "Al", "Al", "N", "N", "N", "N", "N", "N", "N", "Al", "Al", "Al", "Al", "Al", "Al", "Al", "N", "N", "N", "N", "N", "N", "N", "Al", "Al", "Al", "Al", "Al", "Al", "Al", "N", "N", "N", "N", "N", "N", "N", "Al", "Al", "Al", "Al", "Al", "Al", "Al", "Se", "Se", "Se", "Se", "Rh", "Rh", "Rh", "Se", "Se", "Se", "Se", "Se", "Se", "Se", "Se", "Rh", "Rh", "Rh", "Se", "Se", "Se", "Se", "Se", "Se", "Se", "Se", "Rh", "Rh", "Rh", "Se"], "cartesian_positions_angstrom": [[-3.106, 3.079, -14.449], [-4.301, -0.237, -14.302], [-6.71, 2.494, -14.21], [-1.66, 1.444, -13.497], [-4.393, -3.423, -13.462], [-6.506, -0.744, -13.393], [-3.127, 0.058, -12.178], [-3.18, 5.972, -12.139], [-6.26, -2.787, -12.102], [-6.955, 1.231, -12.046], [-4.636, 2.041, -11.956], [-4.75, -2.673, -10.285], [-1.471, 2.686, -10.274], [-3.156, 5.407, -10.235], [-7.695, 2.636, -10.224], [-6.288, 0.073, -10.211], [-4.614, 2.637, -10.146], [-3.092, -0.01, -10.125], [-4.745, 4.524, -9.758], [-4.726, -0.89, -9.74], [-1.552, 4.456, -9.724], [-2.984, 1.792, -9.648], [-1.507, -0.867, -9.638], [-6.199, -3.64, -9.636], [-6.226, 1.78, -9.529], [-4.67, 4.479, -7.829], [-1.571, 4.48, -7.789], [-4.679, -0.896, -7.794], [-3.084, 1.805, -7.752], [-1.544, -0.898, -7.741], [-6.212, -3.611, -7.734], [-6.196, 1.8, -7.674], [-4.662, -2.688, -7.199], [-3.119, -0.004, -7.196], [-3.116, 5.371, -7.19], [-6.222, -0.015, -7.173], [-1.54, 2.696, -7.169], [-4.636, 2.703, -7.161], [-1.555, 8.064, -7.13], [-4.653, -2.692, -5.286], [-6.216, -0.009, -5.27], [-3.112, -0.001, -5.282], [-4.65, 2.697, -5.266], [-0.004, -0.002, -5.244], [-1.548, 2.692, -5.268], [-3.112, 5.374, -5.283], [-6.208, -3.584, -4.682], [-1.557, 4.482, -4.68], [-4.66, -0.9, -4.686], [-6.208, 1.789, -4.685], [-1.561, -0.9, -4.685], [-3.101, 1.791, -4.684], [-4.66, 4.485, -4.678], [-6.212, -3.586, -2.781], [-1.553, 4.483, -2.781], [-4.659, -0.897, -2.781], [-6.212, 1.793, -2.781], [-1.553, -0.897, -2.781], [-3.106, 1.793, -2.781], [-4.659, 4.483, -2.781], [-4.659, -2.69, -2.193], [-6.212, 0.0, -2.193], [-3.106, 0.0, -2.193], [-4.659, 2.69, -2.193], [0.0, 0.0, -2.193], [-1.553, 2.69, -2.193], [-3.106, 5.38, -2.193], [-4.659, -2.69, -0.294], [-6.212, 0.0, -0.294], [-3.106, 0.0, -0.294], [-4.659, 2.69, -0.294], [0.0, 0.0, -0.294], [-1.553, 2.69, -0.294], [-3.106, 5.38, -0.294], [-6.212, -3.586, 0.294], [-1.553, 4.483, 0.294], [-4.659, -0.897, 0.294], [-6.212, 1.793, 0.294], [-1.553, -0.897, 0.294], [-3.106, 1.793, 0.294], [-4.659, 4.483, 0.294], [-6.212, -3.586, 2.193], [-1.553, 4.483, 2.193], [-4.659, -0.897, 2.193], [-6.212, 1.793, 2.193], [-1.553, -0.897, 2.193], [-3.106, 1.793, 2.193], [-4.659, 4.483, 2.193], [-4.659, -2.69, 2.781], [-6.212, 0.0, 2.781], [-3.106, 0.0, 2.781], [-4.659, 2.69, 2.781], [0.0, 0.0, 2.781], [-1.553, 2.69, 2.781], [-3.106, 5.38, 2.781], [-4.663, -2.693, 4.689], [-6.21, -0.002, 4.696], [-3.105, 0.004, 4.696], [-4.663, 2.689, 4.696], [-0.001, 0.005, 4.689], [-1.548, 2.689, 4.689], [-3.106, 5.38, 4.692], [-6.212, -3.586, 5.275], [-1.553, 4.478, 5.259], [-4.654, -0.904, 5.258], [-6.222, 1.793, 5.258], [-1.549, -0.894, 5.258], [-3.102, 1.802, 5.258], [-4.663, 4.486, 5.258], [-1.548, -0.89, 7.173], [-1.55, 4.478, 7.174], [-4.665, 4.486, 7.173], [-6.238, 1.787, 7.179], [-3.1, 1.822, 7.178], [-4.638, -0.914, 7.179], [-6.211, -3.585, 7.21], [-3.094, 0.024, 7.703], [-6.198, -0.019, 7.703], [-4.684, 2.69, 7.704], [-3.106, 5.381, 7.717], [-4.652, -2.703, 7.773], [-0.016, 0.004, 7.773], [-1.543, 2.704, 7.773], [-6.146, -0.066, 9.61], [-3.079, 0.091, 9.609], [-4.749, 2.669, 9.612], [-3.106, 5.382, 9.626], [-0.045, -0.002, 9.749], [-4.634, -2.726, 9.749], [-1.534, 2.734, 9.749], [-3.147, 1.876, 10.179], [-4.566, -0.9, 10.179], [-6.262, 1.718, 10.18], [-1.549, 4.562, 10.261], [-4.596, 4.445, 10.261], [-1.619, -0.928, 10.262], [-6.213, -3.584, 10.342], [-7.125, 0.609, 12.276], [-3.177, -1.088, 12.279], [-3.68, 3.182, 12.278], [-6.212, -3.584, 12.917], [-3.808, -3.027, 13.876], [-1.692, 3.601, 13.877], [-0.725, -0.569, 13.877], [-3.11, 5.382, 14.515], [-3.077, 2.118, 15.203], [-6.515, 1.658, 15.204], [-4.397, -1.086, 15.206], [-5.879, 3.8, 15.941], [-6.572, -1.609, 15.944], [-1.54, 0.496, 15.947], [-3.112, 5.379, 16.954], [-6.991, 0.463, 17.375], [-3.13, -0.899, 17.37], [-3.877, 3.121, 17.369], [-4.666, 0.896, 17.893], [-1.876, 2.501, 18.738], [-7.458, 2.506, 18.745], [-4.652, -2.333, 18.75], [-1.245, 4.628, 19.548], [-1.863, -0.698, 19.552], [-4.671, 4.132, 19.551], [-4.664, 0.883, 20.388], [-2.357, 1.332, 20.899], [-6.198, 2.685, 20.856], [-5.458, -1.364, 20.88], [-6.216, -3.608, 21.543]]}, "structure_relaxed_in_r2scan": {"lattice_angstrom": [[-1.553, 8.069, 0.0], [-6.212, -5.38, 0.0], [1.572, 3.594, 36.586]], "species": ["Se", "Se", "Se", "Se", "Se", "Se", "Rh", "Se", "Rh", "Rh", "Se", "N", "N", "N", "N", "N", "N", "N", "Al", "Al", "Al", "Al", "Al", "Al", "Al", "N", "N", "N", "N", "N", "N", "N", "Al", "Al", "Al", "Al", "Al", "Al", "Al", "N", "N", "N", "N", "N", "N", "N", "Al", "Al", "Al", "Al", "Al", "Al", "Al", "N", "N", "N", "N", "N", "N", "N", "Al", "Al", "Al", "Al", "Al", "Al", "Al", "N", "N", "N", "N", "N", "N", "N", "Al", "Al", "Al", "Al", "Al", "Al", "Al", "N", "N", "N", "N", "N", "N", "N", "Al", "Al", "Al", "Al", "Al", "Al", "Al", "N", "N", "N", "N", "N", "N", "N", "Al", "Al", "Al", "Al", "Al", "Al", "Al", "N", "N", "N", "N", "N", "N", "N", "Al", "Al", "Al", "Al", "Al", "Al", "Al", "N", "N", "N", "N", "N", "N", "N", "Al", "Al", "Al", "Al", "Al", "Al", "Al", "Se", "Se", "Se", "Se", "Rh", "Rh", "Rh", "Se", "Se", "Se", "Se", "Se", "Se", "Se", "Se", "Rh", "Rh", "Rh", "Se", "Se", "Se", "Se", "Se", "Se", "Se", "Se", "Rh", "Rh", "Rh", "Se"], "cartesian_positions_angstrom": [[-3.109, 3.081, -14.447], [-4.33, -0.203, -14.328], [-6.729, 2.512, -14.206], [-1.647, 1.442, -13.446], [-4.38, -3.417, -13.433], [-6.521, -0.7, -13.396], [-3.17, 0.05, -12.179], [-3.19, 5.95, -12.135], [-6.252, -2.764, -12.096], [-6.966, 1.237, -12.028], [-4.664, 2.044, -11.964], [-4.745, -2.682, -10.271], [-1.468, 2.69, -10.261], [-3.155, 5.408, -10.202], [-7.696, 2.622, -10.196], [-6.292, 0.077, -10.207], [-4.615, 2.631, -10.145], [-3.087, -0.0, -10.124], [-4.742, 4.518, -9.751], [-4.724, -0.89, -9.746], [-1.554, 4.462, -9.716], [-2.986, 1.796, -9.647], [-1.513, -0.87, -9.63], [-6.196, -3.647, -9.64], [-6.22, 1.779, -9.515], [-4.669, 4.477, -7.813], [-1.568, 4.482, -7.77], [-4.678, -0.893, -7.787], [-3.085, 1.808, -7.741], [-1.547, -0.896, -7.722], [-6.213, -3.612, -7.726], [-6.193, 1.799, -7.656], [-4.661, -2.687, -7.206], [-3.12, -0.0, -7.197], [-3.116, 5.372, -7.192], [-6.221, -0.016, -7.17], [-1.539, 2.696, -7.17], [-4.634, 2.704, -7.157], [-1.555, 8.065, -7.13], [-4.653, -2.69, -5.282], [-6.215, -0.009, -5.26], [-3.113, 0.001, -5.275], [-4.649, 2.698, -5.255], [-0.002, -0.002, -5.236], [-1.547, 2.692, -5.26], [-3.112, 5.375, -5.275], [-6.206, -3.583, -4.689], [-1.558, 4.483, -4.687], [-4.66, -0.9, -4.692], [-6.207, 1.79, -4.692], [-1.561, -0.899, -4.692], [-3.1, 1.792, -4.69], [-4.659, 4.487, -4.685], [-6.212, -3.586, -2.781], [-1.553, 4.483, -2.781], [-4.659, -0.897, -2.781], [-6.212, 1.793, -2.781], [-1.553, -0.897, -2.781], [-3.106, 1.793, -2.781], [-4.659, 4.483, -2.781], [-4.659, -2.69, -2.193], [-6.212, 0.0, -2.193], [-3.106, 0.0, -2.193], [-4.659, 2.69, -2.193], [0.0, 0.0, -2.193], [-1.553, 2.69, -2.193], [-3.106, 5.38, -2.193], [-4.659, -2.69, -0.294], [-6.212, 0.0, -0.294], [-3.106, 0.0, -0.294], [-4.659, 2.69, -0.294], [0.0, 0.0, -0.294], [-1.553, 2.69, -0.294], [-3.106, 5.38, -0.294], [-6.212, -3.586, 0.294], [-1.553, 4.483, 0.294], [-4.659, -0.897, 0.294], [-6.212, 1.793, 0.294], [-1.553, -0.897, 0.294], [-3.106, 1.793, 0.294], [-4.659, 4.483, 0.294], [-6.212, -3.586, 2.193], [-1.553, 4.483, 2.193], [-4.659, -0.897, 2.193], [-6.212, 1.793, 2.193], [-1.553, -0.897, 2.193], [-3.106, 1.793, 2.193], [-4.659, 4.483, 2.193], [-4.659, -2.69, 2.781], [-6.212, 0.0, 2.781], [-3.106, 0.0, 2.781], [-4.659, 2.69, 2.781], [0.0, 0.0, 2.781], [-1.553, 2.69, 2.781], [-3.106, 5.38, 2.781], [-4.66, -2.693, 4.683], [-6.207, -0.004, 4.688], [-3.104, 0.003, 4.689], [-4.662, 2.687, 4.688], [0.001, 0.002, 4.682], [-1.548, 2.687, 4.683], [-3.105, 5.378, 4.685], [-6.21, -3.588, 5.274], [-1.551, 4.478, 5.262], [-4.651, -0.906, 5.266], [-6.22, 1.789, 5.266], [-1.548, -0.896, 5.262], [-3.102, 1.801, 5.266], [-4.661, 4.483, 5.262], [-1.549, -0.897, 7.161], [-1.548, 4.478, 7.161], [-4.659, 4.479, 7.162], [-6.235, 1.779, 7.174], [-3.099, 1.818, 7.172], [-4.635, -0.917, 7.174], [-6.208, -3.59, 7.187], [-3.089, 0.022, 7.726], [-6.195, -0.028, 7.73], [-4.684, 2.686, 7.729], [-3.103, 5.376, 7.733], [-4.648, -2.714, 7.782], [-0.018, -0.0, 7.782], [-1.535, 2.703, 7.779], [-6.148, -0.076, 9.62], [-3.07, 0.083, 9.612], [-4.747, 2.666, 9.617], [-3.103, 5.374, 9.622], [-0.051, -0.002, 9.716], [-4.629, -2.743, 9.717], [-1.515, 2.73, 9.708], [-3.128, 1.874, 10.193], [-4.564, -0.916, 10.194], [-6.268, 1.718, 10.201], [-1.554, 4.546, 10.295], [-4.591, 4.443, 10.294], [-1.61, -0.94, 10.29], [-6.207, -3.591, 10.333], [-7.141, 0.718, 12.266], [-3.268, -1.152, 12.261], [-3.551, 3.116, 12.251], [-6.205, -3.594, 12.885], [-3.872, -2.98, 13.94], [-1.682, 3.558, 13.924], [-0.7, -0.549, 13.928], [-3.129, 5.379, 14.468], [-3.091, 2.122, 15.261], [-6.519, 1.662, 15.267], [-4.396, -1.034, 15.277], [-5.888, 3.823, 15.988], [-6.577, -1.588, 15.99], [-1.543, 0.495, 15.991], [-3.121, 5.389, 16.927], [-7.006, 0.465, 17.421], [-3.123, -0.883, 17.421], [-3.894, 3.137, 17.414], [-4.676, 0.905, 17.956], [-1.895, 2.502, 18.768], [-7.46, 2.516, 18.786], [-4.66, -2.304, 18.775], [-1.254, 4.642, 19.593], [-1.874, -0.685, 19.6], [-4.69, 4.146, 19.572], [-4.677, 0.902, 20.445], [-2.376, 1.35, 20.943], [-6.213, 2.702, 20.901], [-5.463, -1.336, 20.927], [-6.228, -3.587, 21.602]]}}], "notes_on_the_results": {"notes": ["the search could add or remove atoms at the chemical potentials given, as if from a reservoir, and the interface energy includes what that gained; had the two crystals been their only source, with pure elements left over, the same cells would give 2.20 J/m², or less if those elements reacted in turn"]}, "run_times": ["structure search with the learned potential PET-MAD, 4 runs (167 to 170 atoms): 644 to 800 s each on 16 vCPUs (AMD EPYC, Intel Xeon).", "r²SCAN relaxation in our DFT code, 4 runs (167 to 170 atoms): 332 to 389 s each on 16 vCPUs (AMD EPYC).", "r²SCAN single point in our DFT code (168 atoms): 779 s on 16 vCPUs (Intel Xeon).", "r²SCAN single point in our DFT code, 3 runs (167 to 170 atoms): 181 to 212 s each on 16 vCPUs (AMD EPYC)."]}